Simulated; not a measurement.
{"formula": "MgHfZn6", "space_group": "Amm2", "property": "Bader charges", "method": {"name": "r²SCAN, with Bader's analysis of the density", "program": "our DFT code", "known_error": "In our tests on over 100 crystals, our DFT code's and VASP's mean charges of an element differed by 0.01 e in the median, and by about 0.3 e at most, in perchlorates, where our DFT code's match a calculation with all the electrons."}, "notes": ["Sites are numbered by element in the order of the structure's list, and are given only where an element's atoms differ by 0.05 e or more.", "A Bader charge is not an oxidation state: in a salt it's usually smaller, and in an alloy it also counts how the atoms share the space.", "Our own script averages the atoms' charges, and gives any maximum of the density on a bond between two like atoms of a non-metal or metalloid to those atoms.", "Electrons between the atoms, as in an electride, count as an atom's unless the density has a maximum there.", "The values leave out spin–orbit coupling."], "structure": {"cell": {"a": 4.242, "b": 6.406, "c": 9.273}, "sites": [["Mg", "2a", 0, 0, 0], ["Hf", "2b", 0.5, 0, 0.2536], ["Zn", "2a", 0, 0, 0.4465], ["Zn", "2b", 0.5, 0, 0.8028], ["Zn", "4d", 0, 0.2066, 0.7238], ["Zn", "4e", 0.5, 0.2061, 0.5309]], "relaxed_in": "r²SCAN", "starting_structure": "a calculated one from the Alexandria database"}, "values": {"mean_charges_e": {"Mg": 1.58, "Hf": 1.28, "Zn": -0.48}, "charges_of_unlike_sites_e": {"Zn1": -0.31, "Zn2": -0.31, "Zn3": -0.56, "Zn4": -0.55}, "mean_basin_volumes_Å3": {"Mg": 6.0, "Hf": 15.8, "Zn": 17.4}}, "ground_state": {"method": "r²SCAN", "program": "our DFT code", "energy_above_hull_meV_per_atom": 51, "magnetic_order": "none"}, "run_times": {"this_property": ["Our DFT code, r²SCAN single point with Bader charges (8 atoms, 672 k-points): 57 s on 4 vCPUs (AMD EPYC)."]}}